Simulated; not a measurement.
{"formula": "Cr2Pd9Au", "space_group": "P4/mmm", "property": "relaxed structure and formation energy", "method": {"name": "r²SCAN", "program": "dft", "known_error": "On magnetic metals in our tests, it missed measured formation enthalpies by 0.08 eV per atom and volumes by 2% on average. Its competing phases and elements may have used any of our builds. Put on one zero, their energies agreed within 0.13 meV per atom in nine of ten, but about one magnetic run in fifty ended in another state."}, "notes": ["A learned potential took the relaxation's first steps, and DFT finished it. No distortion of lower symmetry was looked for, except any that an order of spins or orbitals brings, so the crystal may be unstable against one.", "The values with spin–orbit coupling rest on a further run, with no atom moved and the spins started along c. All the others leave it out.", "The hull is built from a list of measured and predicted phases of these elements, in the same method. Most of those were relaxed by a learned potential and then loosely by DFT, which in a few left the potential's cell as it was.", "In our tests the cohesive energies of 22 transition metals missed by 0.4 eV per atom on average, and a compound carries its elements' errors in proportion.", "The states at the Fermi level are averaged over about 0.1 eV.", "A label such as Pd1 counts that element's sites, in the structure's order.", "The formation energy is relative to antiferromagnetic bcc Cr, fcc Pd (ferromagnetic in r²SCAN, unlike the real metal; the moments lower that metal by about 10 meV per Pd atom) and fcc Au.", "Our list of phases has no other structure of this formula, so none was compared.", "r²SCAN puts the magnetic metals Cr, Fe and Co too low in energy beside many of their compounds, so one that has been made can seem unstable, most of all where that element is among its competing phases. In our tests, the formation energies of CoSb, Co₂P, Zr₂Co, HfCo₂, FeGe, FeSi and Cr₃Si lay about 0.1 to 0.2 eV per atom above measured ones, but those of Pt's alloys with Cr or Fe (CrPt₃, FePt, FePt₃ and Fe₃Pt) lay about as far below.", "r²SCAN can give a metal moments that are too large, or that the real one lacks, and can choose the wrong order."], "structure": {"cell": {"a": 3.913, "c": 11.754}, "sites": [["Cr", "2g", 0, 0, 0.3345], ["Pd", "1c", 0.5, 0.5, 0], ["Pd", "2e", 0, 0.5, 0.5], ["Pd", "2h", 0.5, 0.5, 0.3374], ["Pd", "4i", 0, 0.5, 0.174], ["Au", "1a", 0, 0, 0]], "relaxed_in": "r²SCAN", "before_relaxation": {"source": "a calculated one from the Alexandria database", "space_group": "P4/mmm", "cell": {"a": 3.932, "c": 11.857}, "sites": [["Cr", "2g", 0, 0, 0.335], ["Pd", "1c", 0.5, 0.5, 0], ["Pd", "2e", 0, 0.5, 0.5], ["Pd", "2h", 0.5, 0.5, 0.338], ["Pd", "4i", 0, 0.5, 0.1756], ["Au", "1a", 0, 0, 0]]}}, "values": {"formation_energy_eV_per_atom": -0.129, "energy_above_hull_meV_per_atom": 1, "cohesive_energy_eV_per_atom": 4.07, "band_gap_eV": 0.0, "states_at_fermi_level_per_eV_per_atom": 1.4, "unenhanced_sommerfeld_coefficient_mJ_per_K2_per_mol_of_atoms": 3.31, "density_g_per_cm3": 11.61, "volume_Å3_per_atom": 15.0, "magnetic_order": "antiferromagnetic", "kind_of_order_is_decided_in_this_method": true, "net_moment_μB_per_formula_unit": 0.0, "formation_energy_with_spin_orbit_eV_per_atom": -0.13, "band_gap_with_spin_orbit_eV": 0.0, "states_at_fermi_level_with_spin_orbit_per_eV_per_atom": 1.38, "dimensions_of_bonding": 3, "is_polar": false, "nearest_neighbours_Å": {"Cr–Pd": 2.72, "Pd–Pd": 2.73, "Pd–Au": 2.77}, "neighbours": {"Cr": "12 Pd (4 at 2.72, 4 at 2.76 and 4 at 2.77 Å) [cuboctahedron]", "Pd1": "4 Au at 2.77 Å and 8 Pd at 2.83 Å [cuboctahedron]", "Pd2": "8 Pd (4 at 2.73 and 4 at 2.77 Å) and 4 Cr at 2.76 Å [cuboctahedron]", "Pd3": "8 Pd (4 at 2.73 and 4 at 2.74 Å) and 4 Cr at 2.77 Å [cuboctahedron]", "Pd4": "2 Cr at 2.72 Å, 8 Pd (2 at 2.74, 4 at 2.77 and 2 at 2.83 Å) and 2 Au at 2.83 Å [cuboctahedron]", "Au": "12 Pd (4 at 2.77 and 8 at 2.83 Å) [cuboctahedron]"}, "shortest_distances_of_other_pairs_Å": {"Cr–Cr": 3.89, "Au–Au": 3.91, "Cr–Au": 3.93}, "lowest_mixture_of_other_formulas": [{"formula": "CrPd6Au", "space_group": "P4/mmm", "share_of_atoms": 0.667, "formation_energy_eV_per_atom": -0.115, "structure_is_from": "Alexandria"}, {"formula": "CrPd3", "space_group": "Pm-3m", "share_of_atoms": 0.333, "formation_energy_eV_per_atom": -0.161, "structure_is_from": "the Materials Project"}], "energy_above_that_mixture_meV_per_atom": 1}, "run_times": {"relaxation_and_ground_state": ["The learned potential PET-OMat, first guess at the structure, which DFT may not use (12 atoms): 8 s on 4 vCPUs (AMD EPYC).", "r²SCAN single point, 3 runs (12 atoms, spin-polarised): from 11 s (50 k-points) to 32 s (256 k-points, light settings) on 4 vCPUs (AMD EPYC), summing to 65 s.", "r²SCAN single point, 12 runs (spin-polarised): from 16 s (24 atoms, 128 k-points, light settings) to 32 s (24 atoms, 294 k-points) on 16 vCPUs (AMD EPYC), summing to 4.5 min.", "r²SCAN relaxation, 2 runs (spin-polarised, 5 steps): 17 s (12 atoms, 196 k-points) and 25 s (24 atoms, 100 k-points) on 16 vCPUs (AMD EPYC).", "r²SCAN single point with band energies (24 atoms, 294 k-points, bands at 72 k-points, spin-polarised): 68 s on 16 vCPUs (AMD EPYC).", "r²SCAN single point with density of states (24 atoms, 64 k-points, 512-point k-mesh for the density of states, spin-polarised): 38 s on 16 vCPUs (AMD EPYC).", "r²SCAN+SOC single point with density of states (24 atoms, 64 k-points, 512-point k-mesh for the density of states): 2.1 min on 16 vCPUs (AMD EPYC).", "Together these used 2.5 vCPU-hours."]}}